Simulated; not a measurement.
{"material": "monolayer WS₂ on Co(10-10)", "family": "contacts to monolayer semiconductors", "design": {"channel": "WS2", "contact": "Co", "face": "(10-10)"}, "system": "monolayer WS₂ on Co(10-10)", "channel": "WS₂", "contact": "Co", "contact_structure": "hcp", "contact_face": "(10-10)", "method": "One unstrained sheet on a slab of the contact, relaxed in r²SCAN+rVV10 by our DFT code, with 0.1 eV of Gaussian smearing, from a structure that the learned potential PET-MAD had chosen and relaxed. The free sheet's HSE06 band edges, with spin–orbit shifts from r²SCAN in VASP, are placed by the electrostatic potential at the sheet's innermost atoms. The values are the cells' weighted mean.", "check_against_measurements": {"summary": "Against published spectra of 18 monolayers on clean conductors (such as those of Bruix et al.), hole barriers were 0.20 eV off (root mean square, and 0.64 at worst), and the change from one channel to another 0.13 eV off, while three monolayer transistors' electron barriers (Xing et al. and Liu et al.) were 0.16 to 0.63 eV under the calculated ones. The change from one contact to another is much less sure: in those spectra it was 0.23 eV off, no better than predicting no change (0.20), and in devices, mostly of thicker flakes that were calculated as one sheet, it was 0.34 eV off against 0.42, a gain that rests on one laboratory's series, with only 5 of 14 large calculated changes measured at half their size or more. One more measured contact gave no result, as its relaxation didn't settle. A later comparison, with one spectrum each of MoSSe, WSSe, PtTe₂, phosphorene, arsenene and PbI₂ (such as that of Sakano et al.), was worse: their hole barriers were 0.38 eV off (0.73 for phosphorene), and a change of channel 0.41 eV, against 0.73 for predicting none. Beyond those, only the dichalcogenides of Mo and W, PtSe₂, InSe and GaSe were compared. The other properties, the metallic compounds and most of the other contacts weren't.", "properties": {"electron barrier": {"bar": "missed, with an error of 0.23 eV in a change of contact in spectra, against 0.20 for predicting no change, though it met the bar in devices and, over all the spectra, for a change of channel", "least_change_taken_as_resolved": "0.45 eV"}, "hole barrier": {"bar": "missed, with an error of 0.23 eV in a change of contact in spectra, against 0.20 for predicting no change, though it met the bar in devices and, over all the spectra, for a change of channel", "least_change_taken_as_resolved": "0.45 eV"}}, "failed": {"a barrier's change between two contacts, against spectra": "an error in a change of 0.23 eV, against a bar of 0.40 and 0.20 for predicting no change, though it beat that against devices"}}, "limits": "This is an ideal, clean and static contact to an undoped sheet, unlike a metal that is evaporated straight onto one. The free sheet's edges are moved rigidly, which leaves out the contact's screening of the gap and the mixing of their states. Barriers read from transistors can be far lower. Only pure Fe, Co and Ni have spin, and no charge density wave is looked for, though a contact's free top layer can relax into one. The sheet can shift one thin slab's work function by up to about 0.3 eV.", "caution": "Some of these results are doubtful; see the notes after them.", "definitions": "The electron barrier is the sheet's conduction edge less the Fermi level, and the hole barrier the Fermi level less its valence edge. The spacing is between the two facing planes of atoms. The work of separation parts the two without letting either relax.", "free_sheet": {"structure": "2H", "lattice_A": [3.17, 3.17], "ionisation_energy_eV": 5.89, "electron_affinity_eV": 3.823}, "values": {"electron_barrier_eV": 0.707, "hole_barrier_eV": 1.359, "work_function_of_slab_underside_eV": 4.835, "vacuum_level_change_on_adding_sheet_eV": -0.312, "rigid_work_of_separation_J_per_m2": 1.109, "spacing_between_outer_planes_A": 2.092}, "cells": [{"contact_thickness": "8 planes", "contact_strains": [0.0323, -0.0233], "area_A2": 69.6, "weight": 0.5, "values": {"electron_barrier_eV": 0.707, "hole_barrier_eV": 1.359, "work_function_of_slab_underside_eV": 4.863, "vacuum_level_change_on_adding_sheet_eV": -0.341, "rigid_work_of_separation_J_per_m2": 1.101, "spacing_between_outer_planes_A": 2.095}, "largest_force_eV_per_A": 0.028, "structure_from_learned_potential": {"cell_A": [[-1.585, 8.235, 0.0], [-7.924, -2.745, 0.0], [0.0, 0.0, 25.717]], "symbols": ["W", "S", "S", "W", "S", "S", "W", "S", "S", "W", "S", "S", "W", "S", "S", "W", "S", "S", "W", "S", "S", "W", "S", "S", "Co", "Co", "Co", "Co", "Co", "Co", "Co", "Co", "Co", "Co", "Co", "Co", "Co", "Co", "Co", "Co", "Co", "Co", "Co", "Co", "Co", "Co", "Co", "Co", "Co", "Co", "Co", "Co", "Co", "Co", "Co", "Co", "Co", "Co", "Co", "Co", "Co", "Co", "Co", "Co", "Co", "Co", "Co", "Co", "Co", "Co", "Co", "Co", "Co", "Co", "Co", "Co", "Co", "Co", "Co", "Co"], "positions_A": [[-15.081, 4.296, 17.101], [-15.065, 6.125, 18.647], [-15.034, 6.136, 15.482], [-16.674, 7.022, 17.107], [-16.658, 8.843, 18.699], [-16.681, 8.882, 15.599], [-11.878, 4.315, 17.12], [-11.897, 6.142, 18.674], [-11.895, 6.155, 15.472], [-13.468, 7.044, 17.096], [-13.477, 8.867, 18.686], [-13.479, 8.905, 15.582], [-15.074, 9.787, 17.143], [-15.073, 11.637, 18.676], [-15.033, 11.612, 15.572], [-8.756, 4.289, 17.17], [-8.738, 6.151, 18.691], [-8.762, 6.089, 15.58], [-10.326, 7.06, 17.114], [-10.313, 8.878, 18.68], [-10.358, 8.906, 15.456], [-11.888, 9.805, 17.127], [-11.919, 11.618, 18.717], [-11.893, 11.632, 15.526], [0.116, 0.064, 13.607], [-1.585, 1.953, 13.746], [-4.787, -0.373, 13.608], [-3.292, 3.861, 13.606], [-6.275, 1.566, 13.607], [-4.828, 5.88, 13.579], [-7.834, 3.548, 13.588], [-2.375, 6.087, 13.255], [-2.371, -0.174, 13.097], [-7.127, 5.703, 12.989], [-3.942, 1.742, 12.975], [-7.142, -0.557, 12.997], [-5.55, 3.72, 12.984], [-8.716, 1.354, 13.158], [-8.716, 4.51, 11.621], [-0.792, 0.98, 11.621], [-3.962, -1.372, 11.621], [-2.377, 2.941, 11.621], [-5.547, 0.588, 11.621], [-3.962, 4.902, 11.621], [-7.132, 2.549, 11.621], [-1.585, 5.098, 10.996], [-3.17, 7.058, 10.996], [-6.339, 4.706, 10.996], [-3.17, 0.784, 10.996], [-6.339, -1.568, 10.996], [-4.754, 2.745, 10.996], [-7.924, 0.392, 10.996], [-7.924, 3.529, 9.565], [0.0, 0.0, 9.565], [-4.754, 5.882, 9.565], [-1.585, 1.961, 9.565], [-4.754, -0.392, 9.565], [-3.17, 3.921, 9.565], [-6.339, 1.568, 9.565], [-0.792, 4.117, 8.952], [-2.377, 6.078, 8.952], [-5.547, 3.725, 8.952], [-2.377, -0.196, 8.952], [-7.132, 5.686, 8.952], [-3.962, 1.765, 8.952], [-7.132, -0.588, 8.952], [-7.132, 2.549, 7.5], [-8.716, 4.51, 7.5], [-3.962, 4.902, 7.5], [-0.792, 0.98, 7.5], [-3.962, -1.372, 7.5], [-2.377, 2.941, 7.5], [-5.547, 0.588, 7.5], [-7.924, 0.392, 7.0], [-1.585, 5.098, 7.0], [-4.754, 2.745, 7.0], [-3.17, 7.058, 7.0], [-6.339, 4.706, 7.0], [-3.17, 0.784, 7.0], [-6.339, -1.568, 7.0]]}, "structure_after_dft": {"cell_A": [[-1.585, 8.235, 0.0], [-7.924, -2.745, 0.0], [0.0, 0.0, 25.717]], "symbols": ["W", "S", "S", "W", "S", "S", "W", "S", "S", "W", "S", "S", "W", "S", "S", "W", "S", "S", "W", "S", "S", "W", "S", "S", "Co", "Co", "Co", "Co", "Co", "Co", "Co", "Co", "Co", "Co", "Co", "Co", "Co", "Co", "Co", "Co", "Co", "Co", "Co", "Co", "Co", "Co", "Co", "Co", "Co", "Co", "Co", "Co", "Co", "Co", "Co", "Co", "Co", "Co", "Co", "Co", "Co", "Co", "Co", "Co", "Co", "Co", "Co", "Co", "Co", "Co", "Co", "Co", "Co", "Co", "Co", "Co", "Co", "Co", "Co", "Co"], "positions_A": [[-15.096, 4.335, 17.335], [-15.089, 6.16, 18.903], [-15.077, 6.194, 15.737], [-16.693, 7.082, 17.376], [-16.675, 8.906, 18.947], [-16.726, 8.926, 15.804], [-11.904, 4.355, 17.38], [-11.927, 6.18, 18.95], [-11.904, 6.206, 15.797], [-13.496, 7.096, 17.372], [-13.514, 8.918, 18.943], [-13.485, 8.94, 15.812], [-15.098, 9.827, 17.377], [-15.1, 11.672, 18.912], [-15.041, 11.644, 15.77], [-8.776, 4.343, 17.422], [-8.734, 6.196, 18.948], [-8.797, 6.139, 15.808], [-10.338, 7.104, 17.404], [-10.334, 8.932, 18.966], [-10.362, 8.927, 15.801], [-11.918, 9.852, 17.403], [-11.943, 11.671, 18.979], [-11.915, 11.674, 15.801], [0.074, 0.034, 13.689], [-1.62, 1.947, 13.728], [-4.773, -0.388, 13.7], [-3.262, 3.898, 13.71], [-6.287, 1.539, 13.702], [-4.817, 5.907, 13.67], [-7.828, 3.504, 13.679], [-2.38, 6.09, 13.131], [-2.377, -0.184, 13.01], [-7.121, 5.67, 12.989], [-3.97, 1.753, 12.972], [-7.137, -0.573, 12.99], [-5.541, 3.712, 12.983], [-8.735, 1.361, 13.058], [-8.716, 4.51, 11.605], [-0.792, 0.98, 11.605], [-3.962, -1.372, 11.605], [-2.377, 2.941, 11.605], [-5.547, 0.588, 11.605], [-3.962, 4.902, 11.605], [-7.132, 2.549, 11.605], [-1.585, 5.098, 10.921], [-3.17, 7.058, 10.921], [-6.339, 4.706, 10.921], [-3.17, 0.784, 10.921], [-6.339, -1.568, 10.921], [-4.754, 2.745, 10.921], [-7.924, 0.392, 10.921], [-7.924, 3.529, 9.462], [0.0, 0.0, 9.462], [-4.754, 5.882, 9.462], [-1.585, 1.961, 9.462], [-4.754, -0.392, 9.462], [-3.17, 3.921, 9.462], [-6.339, 1.568, 9.462], [-0.792, 4.117, 8.785], [-2.377, 6.078, 8.785], [-5.547, 3.725, 8.785], [-2.377, -0.196, 8.785], [-7.132, 5.686, 8.785], [-3.962, 1.765, 8.785], [-7.132, -0.588, 8.785], [-7.132, 2.549, 7.341], [-8.716, 4.51, 7.341], [-3.962, 4.902, 7.341], [-0.792, 0.98, 7.341], [-3.962, -1.372, 7.341], [-2.377, 2.941, 7.341], [-5.547, 0.588, 7.341], [-7.924, 0.392, 6.749], [-1.585, 5.098, 6.749], [-4.754, 2.745, 6.749], [-3.17, 7.058, 6.749], [-6.339, 4.706, 6.749], [-3.17, 0.784, 6.749], [-6.339, -1.568, 6.749]]}}, {"contact_thickness": "10 planes", "contact_strains": [0.0323, -0.0233], "area_A2": 69.6, "weight": 0.5, "values": {"electron_barrier_eV": 0.707, "hole_barrier_eV": 1.359, "work_function_of_slab_underside_eV": 4.807, "vacuum_level_change_on_adding_sheet_eV": -0.282, "rigid_work_of_separation_J_per_m2": 1.117, "spacing_between_outer_planes_A": 2.09}, "largest_force_eV_per_A": 0.022, "structure_from_learned_potential": {"cell_A": [[-1.585, 8.235, 0.0], [-7.924, -2.745, 0.0], [0.0, 0.0, 27.789]], "symbols": ["W", "S", "S", "W", "S", "S", "W", "S", "S", "W", "S", "S", "W", "S", "S", "W", "S", "S", "W", "S", "S", "W", "S", "S", "Co", "Co", "Co", "Co", "Co", "Co", "Co", "Co", "Co", "Co", "Co", "Co", "Co", "Co", "Co", "Co", "Co", "Co", "Co", "Co", "Co", "Co", "Co", "Co", "Co", "Co", "Co", "Co", "Co", "Co", "Co", "Co", "Co", "Co", "Co", "Co", "Co", "Co", "Co", "Co", "Co", "Co", "Co", "Co", "Co", "Co", "Co", "Co", "Co", "Co", "Co", "Co", "Co", "Co", "Co", "Co", "Co", "Co", "Co", "Co", "Co", "Co", "Co", "Co", "Co", "Co", "Co", "Co", "Co", "Co"], "positions_A": [[-13.506, 3.109, 19.18], [-13.49, 4.93, 20.772], [-13.513, 4.968, 17.672], [-15.097, 5.866, 19.242], [-15.078, 7.727, 20.764], [-15.104, 7.665, 17.653], [-10.3, 3.132, 19.17], [-10.308, 4.955, 20.758], [-10.311, 4.991, 17.655], [-11.906, 5.874, 19.215], [-11.904, 7.724, 20.747], [-11.864, 7.7, 17.644], [-13.497, 8.618, 19.173], [-13.482, 10.446, 20.72], [-13.45, 10.458, 17.555], [-7.157, 3.148, 19.187], [-7.145, 4.966, 20.754], [-7.189, 4.992, 17.529], [-8.719, 5.892, 19.198], [-8.751, 7.705, 20.789], [-8.724, 7.719, 17.597], [-10.294, 8.637, 19.192], [-10.314, 10.464, 20.747], [-10.312, 10.479, 17.548], [-0.124, -0.063, 15.677], [-1.659, 1.957, 15.651], [-4.664, -0.372, 15.661], [-3.202, 3.939, 15.682], [-6.223, 1.634, 15.68], [-4.691, 5.879, 15.678], [-7.928, 3.518, 15.818], [-2.358, 6.054, 15.037], [-2.38, -0.202, 15.046], [-7.133, 5.666, 15.222], [-3.958, 1.782, 15.051], [-7.13, -0.58, 15.32], [-5.558, 3.756, 15.058], [-8.709, 1.391, 15.151], [-8.716, 4.51, 13.7], [-0.792, 0.98, 13.7], [-3.962, -1.372, 13.7], [-2.377, 2.941, 13.7], [-5.547, 0.588, 13.7], [-3.962, 4.902, 13.7], [-7.132, 2.549, 13.7], [-1.585, 5.098, 13.062], [-3.17, 7.058, 13.062], [-6.339, 4.706, 13.062], [-3.17, 0.784, 13.062], [-6.339, -1.568, 13.062], [-4.754, 2.745, 13.062], [-7.924, 0.392, 13.062], [-7.924, 3.529, 11.633], [0.0, 0.0, 11.633], [-4.754, 5.882, 11.633], [-1.585, 1.961, 11.633], [-4.754, -0.392, 11.633], [-3.17, 3.921, 11.633], [-6.339, 1.568, 11.633], [-0.792, 4.117, 10.999], [-2.377, 6.078, 10.999], [-5.547, 3.725, 10.999], [-2.377, -0.196, 10.999], [-7.132, 5.686, 10.999], [-3.962, 1.765, 10.999], [-7.132, -0.588, 10.999], [-7.132, 2.549, 9.577], [-8.716, 4.51, 9.577], [-3.962, 4.902, 9.577], [-0.792, 0.98, 9.577], [-3.962, -1.372, 9.577], [-2.377, 2.941, 9.577], [-5.547, 0.588, 9.577], [-7.924, 0.392, 8.945], [-1.585, 5.098, 8.945], [-4.754, 2.745, 8.945], [-3.17, 7.058, 8.945], [-6.339, 4.706, 8.945], [-3.17, 0.784, 8.945], [-6.339, -1.568, 8.945], [-6.339, 1.568, 7.508], [-7.924, 3.529, 7.508], [-3.17, 3.921, 7.508], [0.0, 0.0, 7.508], [-4.754, 5.882, 7.508], [-1.585, 1.961, 7.508], [-4.754, -0.392, 7.508], [-7.132, -0.588, 7.0], [-0.792, 4.117, 7.0], [-3.962, 1.765, 7.0], [-2.377, 6.078, 7.0], [-5.547, 3.725, 7.0], [-2.377, -0.196, 7.0], [-7.132, 5.686, 7.0]]}, "structure_after_dft": {"cell_A": [[-1.585, 8.235, 0.0], [-7.924, -2.745, 0.0], [0.0, 0.0, 27.789]], "symbols": ["W", "S", "S", "W", "S", "S", "W", "S", "S", "W", "S", "S", "W", "S", "S", "W", "S", "S", "W", "S", "S", "W", "S", "S", "Co", "Co", "Co", "Co", "Co", "Co", "Co", "Co", "Co", "Co", "Co", "Co", "Co", "Co", "Co", "Co", "Co", "Co", "Co", "Co", "Co", "Co", "Co", "Co", "Co", "Co", "Co", "Co", "Co", "Co", "Co", "Co", "Co", "Co", "Co", "Co", "Co", "Co", "Co", "Co", "Co", "Co", "Co", "Co", "Co", "Co", "Co", "Co", "Co", "Co", "Co", "Co", "Co", "Co", "Co", "Co", "Co", "Co", "Co", "Co", "Co", "Co", "Co", "Co", "Co", "Co", "Co", "Co", "Co", "Co"], "positions_A": [[-13.522, 3.174, 19.481], [-13.503, 4.998, 21.05], [-13.554, 5.016, 17.907], [-15.113, 5.924, 19.523], [-15.073, 7.777, 21.05], [-15.134, 7.721, 17.912], [-10.324, 3.187, 19.475], [-10.343, 5.01, 21.045], [-10.315, 5.031, 17.915], [-11.927, 5.92, 19.479], [-11.928, 7.764, 21.014], [-11.87, 7.737, 17.872], [-13.509, 8.662, 19.439], [-13.502, 10.486, 21.008], [-13.491, 10.521, 17.845], [-7.167, 3.197, 19.505], [-7.164, 5.024, 21.068], [-7.19, 5.021, 17.902], [-8.747, 5.943, 19.505], [-8.772, 7.763, 21.08], [-8.744, 7.766, 17.9], [-10.318, 8.682, 19.481], [-10.34, 10.507, 21.051], [-10.318, 10.533, 17.896], [-0.093, -0.023, 15.814], [-1.65, 1.985, 15.776], [-4.654, -0.411, 15.784], [-3.188, 3.926, 15.813], [-6.264, 1.604, 15.794], [-4.7, 5.854, 15.811], [-7.96, 3.515, 15.834], [-2.385, 6.066, 15.078], [-2.368, -0.21, 15.089], [-7.15, 5.676, 15.166], [-3.952, 1.752, 15.093], [-7.133, -0.575, 15.241], [-5.554, 3.744, 15.096], [-8.717, 1.384, 15.118], [-8.716, 4.51, 13.711], [-0.792, 0.98, 13.711], [-3.962, -1.372, 13.711], [-2.377, 2.941, 13.711], [-5.547, 0.588, 13.711], [-3.962, 4.902, 13.711], [-7.132, 2.549, 13.711], [-1.585, 5.098, 13.02], [-3.17, 7.058, 13.02], [-6.339, 4.706, 13.02], [-3.17, 0.784, 13.02], [-6.339, -1.568, 13.02], [-4.754, 2.745, 13.02], [-7.924, 0.392, 13.02], [-7.924, 3.529, 11.574], [0.0, 0.0, 11.574], [-4.754, 5.882, 11.574], [-1.585, 1.961, 11.574], [-4.754, -0.392, 11.574], [-3.17, 3.921, 11.574], [-6.339, 1.568, 11.574], [-0.792, 4.117, 10.898], [-2.377, 6.078, 10.898], [-5.547, 3.725, 10.898], [-2.377, -0.196, 10.898], [-7.132, 5.686, 10.898], [-3.962, 1.765, 10.898], [-7.132, -0.588, 10.898], [-7.132, 2.549, 9.442], [-8.716, 4.51, 9.442], [-3.962, 4.902, 9.442], [-0.792, 0.98, 9.442], [-3.962, -1.372, 9.442], [-2.377, 2.941, 9.442], [-5.547, 0.588, 9.442], [-7.924, 0.392, 8.768], [-1.585, 5.098, 8.768], [-4.754, 2.745, 8.768], [-3.17, 7.058, 8.768], [-6.339, 4.706, 8.768], [-3.17, 0.784, 8.768], [-6.339, -1.568, 8.768], [-6.339, 1.568, 7.321], [-7.924, 3.529, 7.321], [-3.17, 3.921, 7.321], [0.0, 0.0, 7.321], [-4.754, 5.882, 7.321], [-1.585, 1.961, 7.321], [-4.754, -0.392, 7.321], [-7.132, -0.588, 6.734], [-0.792, 4.117, 6.734], [-3.962, 1.765, 6.734], [-2.377, 6.078, 6.734], [-5.547, 3.725, 6.734], [-2.377, -0.196, 6.734], [-7.132, 5.686, 6.734]]}}], "notes_on_the_results": {"notes": ["the sheet is chemically bound, by over 1 J/m², so mixed states may lie in its gap, and the barriers only say where the free sheet's edges would lie"]}, "run_times": ["starting structure from the learned potential PET-MAD, 2 runs (80 to 94 atoms): 88 to 98 s each on 16 vCPUs (AMD EPYC).", "r²SCAN+rVV10 relaxation in our DFT code, 2 runs (80 to 94 atoms): 1,536 to 1,715 s each on 60 vCPUs (AMD EPYC, Intel Xeon).", "r²SCAN+rVV10 single point in our DFT code, 2 runs (80 to 94 atoms): 1,316 to 2,446 s each on 60 vCPUs (AMD EPYC).", "r²SCAN+rVV10 single points on the whole and its two parts in our DFT code, 2 runs (80 to 94 atoms): 533 to 984 s each on 60 vCPUs (AMD EPYC)."]}